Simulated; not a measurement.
{"subject": "Segregation of Ru to the coincidence interface of Rh(111) with O-terminated α-quartz SiO2(0001)", "series": ["Guests at the coincidence interface of Rh(111) with O-terminated α-quartz SiO2(0001), in which the guest changes", "Ru at the interfaces of Rh (fcc), in which the other material or the faces that meet changes"], "method": "Plane-wave PAW r²SCAN, at a cutoff of 540 eV, with no spin–orbit coupling, zero-point energy or entropy. The periodic cell has 160 sites and one guest for every 0.81 nm² of the interface, 9.7 Å from its images. Its size is fixed, and its second interface, whose atoms are held, is 14.8 Å away across the Rh. The learned potential PET-MAD proposed forms at the interface from 41 starts. r²SCAN relaxed 7 of those forms, mostly the likeliest to be lowest. The perfect crystal, in a cell of 108 sites, was searched likewise. The starts had the guest both on sites and in holes, and an atom that it replaces goes to the perfect crystal. A guest beside a vacancy wasn't tried, and a large one may lie lower there. Nor was it tried on the sites of the SiO2 or inside that, where it may lie lower. Relaxations ran to 0.015 eV/Å, looser than the program's default, on 6 k-points with a Gaussian smearing of 0.25 eV. Each energy is a single point on 28 k-points, at a smearing of 0.15 eV, with a search for lower electronic states, extrapolated to no smearing. In those the program solves a few k-points and interpolates to the rest, which isn't its default, and the search's trials take a coarser mesh. The other cells' meshes are about as dense. The other methods are such single points on r²SCAN's lowest structures, scaled to their own volume of Rh: PBEsol (510 eV, lengths × 0.9943) and RPBE (510 eV, lengths × 1.0142). Neighbours are an element's atoms up to 1.25 times as far as its nearest. A segregation energy is a form's energy less that of the guest's lowest form in the perfect crystal, so a negative one means that the interface binds it. Whether the guest would dissolve or precipitate isn't tested.", "known_errors": "In our tests on 6 cases at interfaces, twice the area moved the lowest segregation energy by 0.04 eV on average (8% of the mean size, and at most 0.11 eV), and the change in the work of separation by 0.07 eV on average (8% of the mean size, and at most 0.18 eV). Harder searches on other potentials found a form over 0.05 eV lower, in the bulk or at the interface, in none of 20 random cases, and on the faces in 4 of 20. None of those tests had a compound wire or SiO2. ", "lab_check": "Too few measurements could be compared to pass or fail our segregation energies at interfaces. Against the only one, a loosely measured enthalpy at Al's interface with Al₂O₃, r²SCAN bound the guest too weakly, by 57% of the measured size.", "clean_interface": {"method": "r²SCAN", "surface_cells_of_wire_and_partner": [13, 4], "angle_between_their_shortest_lattice_vectors_deg": 13.9, "wire_strain_percent": 0, "partner_principal_strains_percent": [-1.5, -1.5], "wire_thickness_A": 14.8, "partner_thickness_A": 11.1, "wire_atoms_in_a_full_layer": 13, "wire_atoms_added_at_the_interface": 1, "wires_outer_layers": [{"atoms": 1, "spacing_from_the_partners_first_layer_A": -0.61}, {"atoms": 13, "spacing_from_the_partners_first_layer_A": 1.71}], "pairs_across_the_interface": {"Rh-O": {"shortest_A": 1.97, "within_2.5_A": {"pairs_per_nm2": 20.9, "mean_A": 2.13}}, "Rh-Si": {"shortest_A": 2.73, "within_3.04_A": {"pairs_per_nm2": 3.7, "mean_A": 2.9}}}, "parted_face": "The faces keep the interface's own arrangement or number of atoms, so they aren't both perfect.", "work_of_adhesion_against_a_perfect_face_J_m2": 3.69, "work_of_parting_one_layer_within_the_wire_J_m2": 4.72, "bonds_that_the_partners_bare_face_formed_A": {"O-O": [1.61, 1.61, 1.61, 1.61]}, "found_by": "learned potentials' searches over translations and the number of the wire's atoms, with the lowest forms relaxed in r²SCAN. The orientation and termination were chosen, and the interface was kept sharp."}, "in_the_perfect_crystal": [{"form": "in place of Rh", "r²SCAN": {"site_without_the_guest": {"neighbours": "12 Rh at a mean 2.69 Å", "Voronoi_volume_A3": 13.7}, "guest_to_neighbours_A": {"Rh": [2.67, 2.67, 2.67, 2.67, 2.67, 2.67, 2.67, 2.67, 2.67, 2.67, 2.67, 2.67]}, "guest_Voronoi_volume_A3": 13.5, "largest_move_of_the_host_A": 0.01, "guest_Bader_charge_e": 0.25, "guest_Hirshfeld_moment_muB": 0.0}, "PBEsol": {"guest_Hirshfeld_moment_muB": 0.0}, "RPBE": {"guest_Hirshfeld_moment_muB": 0.0}}], "at_the_interface": [{"form": "in place of Rh, 0.9 Å from the plane", "such_places_per_nm2": 1.23, "r²SCAN": {"site_without_the_guest": {"neighbours": "1 O at a mean 2.01 Å and 9 Rh at a mean 2.67 Å", "Voronoi_volume_A3": 13.8}, "guest_to_neighbours_A": {"O": [1.93], "Rh": [2.58, 2.59, 2.6, 2.64, 2.66, 2.66, 2.68, 2.68, 2.73]}, "guest_Voronoi_volume_A3": 12.4, "largest_move_of_the_host_A": 0.85, "guest_Bader_charge_e": 0.57, "guest_Hirshfeld_moment_muB": 0.0, "segregation_energy_eV": -0.24}, "PBEsol": {"guest_Hirshfeld_moment_muB": 0.0}, "RPBE": {"guest_Hirshfeld_moment_muB": 0.0}}, {"form": "in place of Rh, 3.1 Å from the plane", "such_places_per_nm2": 1.23, "r²SCAN": {"site_without_the_guest": {"neighbours": "12 Rh at a mean 2.67 Å", "Voronoi_volume_A3": 13.4}, "guest_to_neighbours_A": {"Rh": [2.61, 2.63, 2.63, 2.64, 2.64, 2.65, 2.65, 2.67, 2.68, 2.68, 2.69, 2.7]}, "guest_Voronoi_volume_A3": 13.2, "largest_move_of_the_host_A": 0.02, "guest_Bader_charge_e": 0.31, "guest_Hirshfeld_moment_muB": 0.0, "segregation_energy_eV": -0.17}}, {"form": "in place of Rh, 0.7 Å from the plane (the tightest site)", "such_places_per_nm2": 1.23, "r²SCAN": {"site_without_the_guest": {"neighbours": "2 O at a mean 2.09 Å and 9 Rh at a mean 2.76 Å", "Voronoi_volume_A3": 13.0}, "guest_to_neighbours_A": {"O": [2.05, 2.08], "Rh": [2.63, 2.66, 2.72, 2.74, 2.74, 2.74, 2.78, 2.8, 2.8]}, "guest_Voronoi_volume_A3": 12.6, "largest_move_of_the_host_A": 0.08, "guest_Bader_charge_e": 0.65, "guest_Hirshfeld_moment_muB": 0.0, "segregation_energy_eV": -0.17}}, {"form": "in place of Rh, 0.9 Å from the plane", "such_places_per_nm2": 1.23, "r²SCAN": {"site_without_the_guest": {"neighbours": "1 O at a mean 2.00 Å and 9 Rh at a mean 2.68 Å", "Voronoi_volume_A3": 13.0}, "guest_to_neighbours_A": {"O": [1.94], "Rh": [2.6, 2.6, 2.61, 2.65, 2.66, 2.68, 2.68, 2.7, 2.71]}, "guest_Voronoi_volume_A3": 12.5, "largest_move_of_the_host_A": 0.89, "guest_Bader_charge_e": 0.56, "guest_Hirshfeld_moment_muB": 0.0, "segregation_energy_eV": -0.17}}, {"form": "in place of Rh, 3.1 Å from the plane", "such_places_per_nm2": 1.23, "r²SCAN": {"site_without_the_guest": {"neighbours": "12 Rh at a mean 2.69 Å", "Voronoi_volume_A3": 13.7}, "guest_to_neighbours_A": {"Rh": [2.63, 2.64, 2.64, 2.67, 2.67, 2.67, 2.68, 2.69, 2.69, 2.69, 2.7, 2.7]}, "guest_Voronoi_volume_A3": 13.5, "largest_move_of_the_host_A": 0.02, "guest_Bader_charge_e": 0.28, "guest_Hirshfeld_moment_muB": 0.0, "segregation_energy_eV": -0.14}}, {"form": "in place of Rh, 1.0 Å from the plane", "such_places_per_nm2": 1.23, "r²SCAN": {"site_without_the_guest": {"neighbours": "1 O at a mean 2.04 Å and 9 Rh at a mean 2.65 Å", "Voronoi_volume_A3": 13.3}, "guest_to_neighbours_A": {"O": [2.01], "Rh": [2.55, 2.56, 2.57, 2.6, 2.64, 2.65, 2.66, 2.67, 2.68]}, "guest_Voronoi_volume_A3": 12.8, "largest_move_of_the_host_A": 0.12, "guest_Bader_charge_e": 0.5, "guest_Hirshfeld_moment_muB": 0.0, "segregation_energy_eV": -0.01}}, {"form": "in place of Rh, 0.9 Å from the plane (the roomiest site)", "such_places_per_nm2": 1.23, "r²SCAN": {"site_without_the_guest": {"neighbours": "1 O at a mean 2.27 Å and 9 Rh at a mean 2.69 Å", "Voronoi_volume_A3": 14.9}, "guest_to_neighbours_A": {"O": [2.19], "Rh": [2.57, 2.58, 2.61, 2.61, 2.62, 2.68, 2.71, 2.76, 2.79]}, "guest_Voronoi_volume_A3": 14.2, "largest_move_of_the_host_A": 0.13, "guest_Bader_charge_e": 0.42, "guest_Hirshfeld_moment_muB": 0.0, "segregation_energy_eV": 0.18}}], "lowest_form": {"segregation_energy_eV": {"r²SCAN": -0.24, "PBEsol": -0.21, "RPBE": -0.27}, "agreement": "The methods agree on the sign. In r²SCAN, PBEsol and RPBE the interface binds the guest. They span 0.06 eV, or 22% of the largest."}, "cohesion": {"method": "The cell is parted between its two materials by 13 Å of vacuum, with a dipole correction, and relaxed. The change in the work of separation is the guest's energy on the faces less that in its lowest form at the interface (Rice and Wang's measure), so a positive one strengthens it and a negative one embrittles it. This is ideal brittle parting, with no plasticity, and it matters only as far as the guest gathers there. r²SCAN relaxed 3 of the potential's forms on the faces. The two materials stay joined at the cell's second interface.", "lab_check": "This sort missed its lab check, of the sign of a guest's effect on adhesion. With the guest in the lowest form that counted on either face, r²SCAN (in some cases r²SCAN+rVV10) had the right sign in 12 of 13 cases where it lowers a measured adhesion, and in 6 of 11 where it raises one (3 of 11 before we found values on oxides' faces unsound, and stopped counting them). With the guest kept on the wire's face those were 9 of 13 and 9 of 11. Most of the measurements are loose, and a bare face can be far more reactive than a real one.", "doubts": ["The bare oxygen-rich face is far more reactive than a real one, and the lowest way of pairing its oxygens wasn't searched for.", "Some of these results are doubtful; see the notes after them."], "with_the_guest_on_the_face_of_the_wire": {"form": "in place of Rh, 1.9 Å beneath the outermost plane of the face of Rh, which is only of adatoms", "r²SCAN": {"site_without_the_guest": {"neighbours": "10 Rh at a mean 2.68 Å", "Voronoi_volume_A3": 17.3}, "guest_to_neighbours_A": {"Rh": [2.34, 2.53, 2.54, 2.59, 2.59, 2.67, 2.68, 2.7]}, "guest_Voronoi_volume_A3": 15.8, "largest_move_of_the_host_A": 0.23, "guest_Bader_charge_e": 0.23, "guest_Hirshfeld_moment_muB": 0.28, "change_in_work_function_eV": 0.04, "segregation_energy_eV": 0.02}, "PBEsol": {"guest_Hirshfeld_moment_muB": 0.0}, "RPBE": {"guest_Hirshfeld_moment_muB": 0.0}, "change_in_work_of_separation_eV_per_guest": {"r²SCAN": 0.26, "PBEsol": 0.17, "RPBE": 0.24}, "at_this_coverage": {"r²SCAN": {"J_m2": 0.05, "percent_of_the_clean_work": 1.3}}, "agreement": "The methods agree on the sign. In r²SCAN, PBEsol and RPBE it raises the work of this parting, which may not be the easiest. They span 0.09 eV, or 35% of the largest."}, "with_the_guest_on_the_face_of_the_other_material": "No value is given. That parting may be the easier one.", "notes_on_the_results": {"doubts": ["In r²SCAN, on the faces, the cell without the guest is magnetic, which may be an artefact.", "So its faces are metastable, and the value of a guest that disturbs them is unsure by up to about 3.2 eV.", "The clean cell has one extra Rh atom in a pocket of the oxide, which the cut leaves as a loosely bound adatom. "]}}, "structure": {"about": "The lowest form at the interface, relaxed in r²SCAN, in Å, from the guest outwards. The interface is normal to z.", "cell": [[9.406, 2.327, 0.0], [-6.718, 6.982, 0.0], [1.248, 0.172, 25.909]], "atoms": "Ru 0.00 0.00 0.00; O 0.14 0.15 1.92; Rh 1.32 0.72 -2.09; Rh -0.01 -1.58 -2.05; Rh -1.35 0.72 -2.10; Rh -1.41 -2.23 0.07; Rh 1.37 -2.28 0.04; Rh 1.35 2.30 -0.04; Rh 2.67 0.01 0.10; Rh -1.36 2.32 0.02; Rh -2.73 0.02 -0.01; Si -0.34 1.42 2.82; O -1.29 2.42 1.99; O -2.14 -2.05 2.13; Rh -0.02 3.07 -2.15; Rh 2.67 -1.58 -2.19; Rh -2.70 -1.59 -2.20; O 3.17 -0.09 2.27; O 0.94 2.23 3.39; O 2.91 -2.64 1.62; O 0.09 -2.80 3.27; O -1.12 0.82 4.11; O -4.16 -0.26 1.71; Si -1.37 -3.31 2.82; Rh 1.32 -0.80 -4.32; Rh 2.67 3.07 -2.16; Si 3.25 -1.63 2.83; Rh -0.02 1.53 -4.35; Rh -2.71 3.05 -2.15; Rh 4.00 0.74 -2.20; Rh -1.36 -0.80 -4.35; Rh -1.33 -3.90 -2.10; Rh 1.30 -3.90 -2.14; Rh -4.05 2.31 -0.05; Rh -4.04 0.76 -2.21; Rh 4.05 -2.34 -0.06; O 2.46 -2.14 4.13; Rh 2.66 1.53 -4.35; Rh -0.02 -3.13 -4.31; Rh 5.35 -0.06 -0.12; Rh -2.71 1.53 -4.35; Si 0.98 -2.58 4.60; O -3.65 1.46 3.69; Si 2.13 2.15 4.46; Rh -5.39 -0.05 -0.09; Si -2.59 0.87 4.76; Si -4.81 0.88 2.75; O 3.52 2.44 3.66; O 2.08 0.71 5.21; Rh 5.22 0.20 2.33; O 0.48 -1.39 5.57; O -5.30 2.04 1.73; Rh -1.36 3.85 -4.35; Rh 1.31 3.86 -4.35; Rh 4.01 -0.81 -4.35; Rh -4.05 -0.80 -4.34; Rh 2.67 -3.12 -4.37; Rh -2.70 -3.12 -4.37; Rh 5.38 -1.62 -2.16; O -3.05 -0.62 5.17; O 4.86 -1.63 3.31; Si 1.23 -0.15 6.30; Rh -0.03 -0.03 -6.54; O -1.11 3.81 5.31; O 0.97 -3.96 5.43; O 2.02 3.27 5.62; O -2.61 1.81 6.07; O 0.05 0.69 7.01; Rh 2.65 -0.03 -6.54; Rh 1.32 2.30 -6.54; Rh -1.37 2.29 -6.55; Rh 1.31 -2.36 -6.54; Rh -1.36 -2.35 -6.54; Rh -2.71 -0.03 -6.54; Rh -5.41 1.53 -4.34; Rh 6.72 -2.33 0.03; Rh -6.74 2.37 0.21; Si -3.50 -1.51 6.44; Si -1.94 3.18 6.56; Si 5.79 -1.71 4.70; O 2.23 -0.65 7.45; O 5.38 -0.58 5.78; O -2.23 -1.71 7.43; Rh 3.99 -2.36 -6.55; Rh -4.06 2.30 -6.55; O -1.11 -4.01 7.13; O 3.64 -2.76 6.98; O -0.93 2.95 7.80; Rh 5.35 -0.03 -6.54; Si -0.14 1.63 8.32; Rh -5.40 -0.03 -6.54; O 8.01 -2.26 1.78; O 7.29 -1.46 4.18; O 4.71 1.52 7.26; Si -1.47 -2.89 8.24; Rh -0.04 -1.59 -8.72; Rh 1.31 0.74 -8.75; Rh -1.38 0.73 -8.76; Si 3.15 -1.77 8.15; O 1.33 1.95 8.87; Rh -0.03 3.07 -8.74; Rh 2.65 -1.58 -8.77; Rh -2.73 -1.60 -8.75; O -0.17 -2.37 9.02; Si -6.65 2.12 6.44; O -3.44 0.92 8.81; O -5.68 1.58 7.59; Rh 4.01 0.74 -8.72; O -0.98 0.98 9.53; Rh 6.69 -2.35 -6.55; Rh -2.72 3.06 -8.75; Rh -4.06 0.73 -8.73; Si -4.88 0.41 8.34; Rh -1.38 -3.91 -8.74; Rh 1.31 -3.92 -8.75; Rh -6.75 2.29 -6.55; O 2.37 -2.66 9.22; O 4.40 -1.06 8.88; Rh 5.33 -1.60 -8.73; Si -2.49 1.13 10.10; Si 1.01 -2.83 10.05; O 3.73 2.27 9.66; Si 2.24 1.97 10.20; Rh -0.03 1.51 -10.90; Rh 1.32 -0.79 -10.95; Rh -1.37 -0.79 -10.96; Rh -6.75 0.74 -8.75; Rh -0.05 -3.13 -10.89; O 2.36 0.58 11.07; Rh 2.67 1.53 -10.96; Rh -2.73 1.54 -10.97; O 1.08 -1.76 11.30; O -2.85 2.49 10.86; Si 5.50 -1.19 10.05; O -2.70 -0.07 11.20; Rh 1.32 3.86 -10.90; Rh -1.40 3.86 -10.90; Rh -4.07 -0.81 -10.89; Rh 3.96 -0.80 -10.96; Rh 2.61 -3.13 -10.96; O 6.95 -1.16 9.35; O 1.51 3.03 11.23; Rh -2.74 -3.14 -10.98; O 5.34 0.09 11.08; Rh -5.42 1.53 -10.97; O 5.46 -2.52 10.93; O -5.88 2.70 10.74; Rh 1.19 0.18 12.81; Rh -1.48 0.11 12.83; Rh -0.20 -2.20 12.85; Rh -0.10 2.46 12.82; Rh 3.89 0.11 12.55; Rh 2.50 -2.21 12.82; Rh -2.86 -2.26 12.81; Rh -2.85 2.48 12.81; Rh 2.59 2.53 12.93; Rh -4.13 0.13 12.80; Rh 5.22 -2.26 12.85; Rh -5.54 2.47 12.72; Rh 7.93 -2.19 12.83"}, "run_times": ["relaxations with the learned potential PET-MAD, which propose the guest's sites, 3 runs (108 to 160 atoms): 190 to 895 s each on 16 vCPUs (AMD EPYC).", "r²SCAN relaxation, 4 runs (108 to 109 atoms): 141 to 428 s each on 8 vCPUs (AMD EPYC, Intel Xeon).", "r²SCAN single point, with a search for lower electronic states, in the DFT code, 2 runs (108 to 160 atoms): 40 to 138 s each on one H100.", "r²SCAN single point, with a search for lower electronic states, in the DFT code, 8 runs (108 to 160 atoms): 564 to 3,892 s each on 16 vCPUs (AMD EPYC, Intel Xeon).", "PBEsol stresses of the perfect crystal, for its lattice, in the DFT code (1 atoms): 6 s on 16 vCPUs (AMD EPYC).", "PBEsol single point, with a search for lower electronic states, in the DFT code, 2 runs (108 to 160 atoms): 368 to 513 s each on 16 vCPUs (Intel Xeon).", "PBEsol single point, with a search for lower electronic states, in the DFT code, 3 runs (108 to 160 atoms): 26 to 40 s each on one H200.", "RPBE stresses of the perfect crystal, for its lattice, in the DFT code (1 atoms): 5 s on 16 vCPUs (AMD EPYC).", "RPBE single point, with a search for lower electronic states, in the DFT code, 2 runs (108 to 160 atoms): 295 to 504 s each on 16 vCPUs (AMD EPYC).", "RPBE single point, with a search for lower electronic states, in the DFT code, 5 runs (108 to 160 atoms): 22 to 66 s each on one H100.", "r²SCAN relaxation (160 atoms): 19 s on one H100.", "r²SCAN relaxation, 9 runs (160 atoms): 254 to 1,152 s each on 16 vCPUs (AMD EPYC, Intel Xeon, Intel Xeon 6975P-C).", "r²SCAN single point, with a search for lower electronic states, in the DFT code (160 atoms): 61 s on one H200.", "r²SCAN relaxation (160 atoms): 48 s on one H200.", "r²SCAN relaxation, 4 runs (160 atoms): 638 to 1,422 s each on 32 vCPUs (AMD EPYC, Intel Xeon).", "r²SCAN single point, with a search for lower electronic states, in the DFT code, 2 runs (160 atoms): 1,626 to 1,633 s each on 32 vCPUs (AMD EPYC).", "PBEsol single point, with a search for lower electronic states, in the DFT code, 2 runs (160 atoms): 43 to 55 s each on one H100."]}